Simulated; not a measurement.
{"conductor": "ZrSi2 (C49)", "space_group": "Cmcm (63)", "shape": "a free-standing (010) film with both faces ending in Si that, as cut, lies 2.14 Å above the next layer, of Zr", "atoms_in_the_bare_cut's_repeat": "Zr8Si18", "nominal_thickness_nm_at_r²SCAN's_lattice": 3.22, "series": ["The (010) films of ZrSi2 (C49) with both faces ending in Si that, as cut, lies 2.14 Å above the next layer, of Zr", "Conductors' bare films of about 3 nm in thickness"], "about": "The ballistic conductance counts the channels that are open along the current, with the atoms at rest. It's the most that this perfect periodic structure could pass, with ideal contacts, and isn't a resistivity: a real line conducts far less once it's longer than a mean free path, and roughness can scatter its surface's states most.", "method": "Plane-wave PAW DFT in VASP, in r²SCAN, PBEsol, RPBE and PBEsol+SOC, at 450 eV, with the datasets Si and Zr_sv, about 15 Å of vacuum and no dipole correction. The structure is r²SCAN's, and in PBEsol and RPBE it's scaled evenly to that method's own bulk volume, without being relaxed again. PBEsol+SOC adds spin–orbit coupling to PBEsol's converged potential, without further self-consistency. The self-consistent run, which gives the work function, has a Gaussian smearing of 0.06 eV, and k-points that span 60 Å or more. In its fixed potential we took the bands and their slopes at 538 k-points in r²SCAN, on a mesh that is 2 times as fine near the Fermi level. Our own script then continued each level linearly across its cell of that mesh, found the chemical potential at 300 K, and averaged the number of open channels over the electrons' energies. The bulk's values are calculated likewise, along the same direction. The nominal thickness is that of a layer that holds the conductor's atoms at the bulk's mean volume for an atom. The excess energy is at 0 K, over as much of the bulk crystal as its atoms make, with the rest as diamond Si. That is a lower bound, as the conductor may form a richer compound before it can stand beside that element. 1 fΩ m² is 10⁻¹⁵ Ω m², and one quantum is 77.5 µS.", "structure_found_by": "It's a flat cut through the crystal. It keeps r²SCAN's bulk lattice along its plane, in the shortest repeat. PBEsol relaxed all its atoms, both as cut and from a shaken start with no symmetry. The shaken one ended no lower, to within 8 meV, so r²SCAN then relaxed the other. Longer repeats and other packings weren't searched, so it needn't be the lowest form, and a real film might reconstruct or break up. r²SCAN's relaxation has 0.1 eV of smearing, and k-points that span 40 Å or more. With those it also tried a start with parallel moments and one with mixed signs. No moment of 0.1 μB stayed that lowers the cell by 3 meV, so the final runs start with no spin.", "tests": "Our sums gave free electrons' exact conductance within 1% in one, two and three dimensions, but they can miscount at a node or a small gap, usually upwards, unless the mesh there is very fine. Several metals' bulk conductances are within about 1% of those that a second code, our DFT code, gave by another method, and CoSi's and CuAl2's within 3%. A finer mesh moved most tested bulks' by at most about 1%. In seven films, of Cu, Ru, Mo, NiAl, MoP, CoSi and NbAs, a cutoff of 600 eV, 5 Å more vacuum, denser k-points or a finer mesh for the bands moved r²SCAN's conductance by at most 1.1%, its excess energy by 0.4% and its work function by 0.03 eV (0.7%). ", "lab_check": "The conductance hasn't been checked against measurements. The work functions missed our check, on 24 clean faces of ten elements, in films of 1.5 nm or more, against Derry, Kern and Worth's recommended values (as arXiv:1902.07811 quotes them). On average r²SCAN's were 0.28 eV (5.9%) off, PBEsol's 0.20 eV (4.2%) and RPBE's 0.41 eV (8.7%), mostly too low, where our mark was 5%. Their changes between faces were 38 to 43% off, against a mark of 35%, though about 89% had the right sign.", "results": {"r²SCAN": {"ballistic_conductance_along": {"[001]": {"in_quanta_of_2e2_over_h_per_nm_of_width": 16.0, "per_area_of_the_cross_section_per_fOhm_m2": 0.384, "the_bulk's_per_fOhm_m2": 0.374, "over_the_bulk's": 1.03, "quanta_with_the_chemical_potential_shifted_by_eV": {"-0.2": 17.3, "-0.1": 17.0, "+0.1": 16.9, "+0.2": 17.4}, "conductivity_over_the_bulk's_if_all_states_had_one_lifetime": 0.916}, "[100]": {"in_quanta_of_2e2_over_h_per_nm_of_width": 14.2, "per_area_of_the_cross_section_per_fOhm_m2": 0.342, "the_bulk's_per_fOhm_m2": 0.332, "over_the_bulk's": 1.03, "quanta_with_the_chemical_potential_shifted_by_eV": {"-0.2": 15.2, "-0.1": 14.7, "+0.1": 15.1, "+0.2": 17.3}, "conductivity_over_the_bulk's_if_all_states_had_one_lifetime": 0.858}}, "density_of_states_at_the_chemical_potential_per_eV_and_atom_of_the_conductor": 0.309, "the_bulk's_density_of_states": 0.206, "work_function_eV": 5.38, "excess_energy_eV_per_atom": 0.137, "excess_energy_per_nominal_surface_J_m2": 2.11}, "PBEsol": {"lengths_scaled_by": 0.9918, "ballistic_conductance_along": {"[001]": {"in_quanta_of_2e2_over_h_per_nm_of_width": 16.5, "per_area_of_the_cross_section_per_fOhm_m2": 0.4, "the_bulk's_per_fOhm_m2": 0.377, "over_the_bulk's": 1.06, "quanta_with_the_chemical_potential_shifted_by_eV": {"-0.2": 17.5, "-0.1": 17.4, "+0.1": 16.5, "+0.2": 15.6}, "conductivity_over_the_bulk's_if_all_states_had_one_lifetime": 0.913}, "[100]": {"in_quanta_of_2e2_over_h_per_nm_of_width": 14.5, "per_area_of_the_cross_section_per_fOhm_m2": 0.352, "the_bulk's_per_fOhm_m2": 0.34, "over_the_bulk's": 1.04, "quanta_with_the_chemical_potential_shifted_by_eV": {"-0.2": 15.5, "-0.1": 15.1, "+0.1": 15.1, "+0.2": 16.5}, "conductivity_over_the_bulk's_if_all_states_had_one_lifetime": 0.836}}, "density_of_states_at_the_chemical_potential_per_eV_and_atom_of_the_conductor": 0.358, "the_bulk's_density_of_states": 0.217, "work_function_eV": 5.3, "excess_energy_eV_per_atom": 0.121, "excess_energy_per_nominal_surface_J_m2": 1.89}, "RPBE": {"lengths_scaled_by": 1.0066, "ballistic_conductance_along": {"[001]": {"in_quanta_of_2e2_over_h_per_nm_of_width": 16.6, "per_area_of_the_cross_section_per_fOhm_m2": 0.398, "the_bulk's_per_fOhm_m2": 0.381, "over_the_bulk's": 1.04, "quanta_with_the_chemical_potential_shifted_by_eV": {"-0.2": 17.4, "-0.1": 17.2, "+0.1": 17.4, "+0.2": 16.9}, "conductivity_over_the_bulk's_if_all_states_had_one_lifetime": 0.932}, "[100]": {"in_quanta_of_2e2_over_h_per_nm_of_width": 14.9, "per_area_of_the_cross_section_per_fOhm_m2": 0.356, "the_bulk's_per_fOhm_m2": 0.341, "over_the_bulk's": 1.04, "quanta_with_the_chemical_potential_shifted_by_eV": {"-0.2": 15.6, "-0.1": 15.0, "+0.1": 15.7, "+0.2": 17.4}, "conductivity_over_the_bulk's_if_all_states_had_one_lifetime": 0.876}}, "density_of_states_at_the_chemical_potential_per_eV_and_atom_of_the_conductor": 0.355, "the_bulk's_density_of_states": 0.232, "work_function_eV": 5.17, "excess_energy_eV_per_atom": 0.115, "excess_energy_per_nominal_surface_J_m2": 1.74}, "PBEsol+SOC": {"lengths_scaled_by": 0.9918, "ballistic_conductance_along": {"[001]": {"in_quanta_of_2e2_over_h_per_nm_of_width": 16.1, "per_area_of_the_cross_section_per_fOhm_m2": 0.39, "the_bulk's_per_fOhm_m2": 0.377, "over_the_bulk's": 1.04, "quanta_with_the_chemical_potential_shifted_by_eV": {"-0.2": 17.4, "-0.1": 17.1, "+0.1": 16.0, "+0.2": 15.3}, "conductivity_over_the_bulk's_if_all_states_had_one_lifetime": 0.899}, "[100]": {"in_quanta_of_2e2_over_h_per_nm_of_width": 14.2, "per_area_of_the_cross_section_per_fOhm_m2": 0.344, "the_bulk's_per_fOhm_m2": 0.34, "over_the_bulk's": 1.01, "quanta_with_the_chemical_potential_shifted_by_eV": {"-0.2": 15.5, "-0.1": 14.8, "+0.1": 14.8, "+0.2": 16.2}, "conductivity_over_the_bulk's_if_all_states_had_one_lifetime": 0.814}}, "density_of_states_at_the_chemical_potential_per_eV_and_atom_of_the_conductor": 0.357, "the_bulk's_density_of_states": 0.218}}, "agreement_on_the_conductance_per_area": {"[001]": {"range_across_methods_as_percent_of_their_mean": 4, "it_is": "within 3% of the bulk's in at least one method"}, "[100]": {"range_across_methods_as_percent_of_their_mean": 4, "it_is": "within 3% of the bulk's in at least one method"}}, "inside_the_film": {"about": "In r²SCAN. The shares of the conductance along [001] weigh each state by its projections on the atoms' spheres, which favour d orbitals.", "layers": 21, "spacings_of_the_top_layers_in_the_bulk_and_here_A": [[2.141, 2.236], [0.807, 0.66], [1.535, 1.585]], "percent_of_the_conductance_by_layer_from_the_top": [["Si2", 12.2], ["Zr", 10.9], ["Si", 1.7], ["Si", 1.3], ["Zr", 5.9], ["Si2", 2.1], ["Zr", 6.0], ["Si", 1.1], ["Si", 1.1], ["Zr", 6.3], ["Si2", 2.6], ["Zr", 6.3], ["Si", 1.1], ["Si", 1.1], ["Zr", 5.9], ["Si2", 2.0], ["Zr", 5.9], ["Si", 1.3], ["Si", 1.7], ["Zr", 10.9], ["Si2", 12.3]], "surface_states": {"about": "States with over three quarters of their weight within 5 Å of the outermost atoms. We haven't tested which of them are topological.", "percent_of_the_conductance": 39, "percent_of_the_atoms_that_lie_there": 38}}, "structure_in_r²SCAN": {"repeat_A": [[3.664, 0.0, 0.0], [0.0, 3.689, 0.0]], "currents'_directions": {"[001]": [1.0, 0.0, 0.0], "[100]": [0.0, 1.0, 0.0]}, "atoms_A": [["Si", 0.916, 1.844, 7.443], ["Si", 2.748, 3.689, 7.443], ["Zr", 2.748, 1.844, 9.679], ["Si", 0.916, 3.689, 10.339], ["Si", 2.748, 3.689, 11.923], ["Zr", 0.916, 1.844, 12.759], ["Si", 0.916, 3.689, 14.897], ["Si", 2.748, 1.844, 14.904], ["Zr", 2.748, 3.689, 17.049], ["Si", 0.916, 1.844, 17.852], ["Si", 2.748, 1.844, 19.391], ["Zr", 0.916, 3.689, 20.205], ["Si", 0.916, 1.844, 22.344], ["Si", 2.748, 3.689, 22.356], ["Zr", 2.748, 1.844, 24.495], ["Si", 0.916, 3.689, 25.309], ["Si", 2.748, 3.689, 26.848], ["Zr", 0.916, 1.844, 27.651], ["Si", 0.916, 3.689, 29.796], ["Si", 2.748, 1.844, 29.803], ["Zr", 2.748, 3.689, 31.941], ["Si", 0.916, 1.844, 32.777], ["Si", 2.748, 1.844, 34.361], ["Zr", 0.916, 3.689, 35.021], ["Si", 0.916, 1.844, 37.257], ["Si", 2.748, 3.689, 37.257]]}, "run_times": ["r²SCAN relaxation of a bulk crystal, in VASP, 4 runs (2 to 6 atoms): 14 to 250 s each on 16 vCPUs (AMD EPYC, Intel Xeon).", "r²SCAN bands of a bulk crystal, in VASP (6 atoms): 4,991 s on 32 vCPUs (AMD EPYC).", "PBEsol relaxation of a bulk crystal, in VASP, 4 runs (2 to 6 atoms): 5 to 274 s each on 16 vCPUs (AMD EPYC, Intel Xeon).", "PBEsol bands of a bulk crystal, in VASP (6 atoms): 1,603 s on 32 vCPUs (Intel Xeon).", "RPBE relaxation of a bulk crystal, in VASP, 4 runs (2 to 6 atoms): 10 to 218 s each on 16 vCPUs (AMD EPYC, Intel Xeon).", "RPBE bands of a bulk crystal, in VASP (6 atoms): 1,637 s on 32 vCPUs (AMD EPYC).", "PBEsol bands with spin–orbit coupling of a bulk crystal, in VASP (6 atoms): 8,973 s on 32 vCPUs (Intel Xeon).", "PBEsol relaxation of a film, in VASP, 2 runs (26 atoms): 1,737 to 3,115 s each on 32 vCPUs (Intel Xeon).", "r²SCAN relaxation of a film, in VASP (26 atoms): 3,988 s on 32 vCPUs (AMD EPYC).", "r²SCAN single point of a film, in VASP, 2 runs (26 atoms): 2,523 to 2,871 s each on 32 vCPUs (AMD EPYC).", "r²SCAN bands of a film, in VASP (26 atoms): 10,533 s on 32 vCPUs (Intel Xeon).", "r²SCAN single point of a bulk crystal, in VASP, 2 runs (2 to 6 atoms): 27 to 560 s each on 16 vCPUs (AMD EPYC).", "PBEsol bands of a film, in VASP (26 atoms): 3,988 s on 32 vCPUs (AMD EPYC).", "PBEsol single point of a bulk crystal, in VASP, 2 runs (2 to 6 atoms): 9 to 187 s each on 16 vCPUs (AMD EPYC, Intel Xeon).", "RPBE bands of a film, in VASP (26 atoms): 4,775 s on 32 vCPUs (AMD EPYC).", "RPBE single point of a bulk crystal, in VASP, 2 runs (2 to 6 atoms): 9 to 213 s each on 16 vCPUs (AMD EPYC).", "PBEsol bands with spin–orbit coupling of a film, in VASP (26 atoms): 25,215 s on 32 vCPUs (AMD EPYC)."]}